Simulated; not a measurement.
{"material": "amorphous Sn₆₉Si₂₃In₈ oxide", "nominal_atomic_percent": {"In": 2.7, "O": 66.22, "Si": 7.77, "Sn": 23.31}, "how_its_cells_were_made": "The learned potential PET-MAD-S 1.6 cooled 6 melts of about 99 atoms (starting temperature 3400 to 3900 K) at 75 to 85 K/ps, with its pressure corrected to DFT's, to 45% of their starting temperature, and then to 300 K in a few ps. VASP, in r²SCAN+rVV10 without spin, then relaxed each glass's atoms and volume at 0 K. Springs kept the hot anions from pairing. So fast a quench leaves more disorder than a real glass has, and the composition may really crystallise or unmix.", "cells": 6, "density": {"method": "The volume that VASP's r²SCAN+rVV10 gave after the learned potential's quench.", "known_error": "It was 4% from the measured density (root mean square) in 45 oxide glasses and dense films.", "g_per_cm3": 5.48}, "thermal_conductivity": {"method": "Calculated by the harmonic theory of Allen and Feldman, in r²SCAN+rVV10 without spin, by our plane-wave PAW DFT code. That relaxed each cell's atoms again at its volume, to 0.003 eV/Å, and found its force constants by perturbation theory, at 500 eV and Γ. They were interpolated to 4×4×4 wavevectors, with the long-ranged forces of the Born charges. A mode's diffusivity sums its couplings to the others by the heat flux, and we gave that sum's delta function a Gaussian's standard deviation of 1.2 meV, which is four spacings of the lower half of the modes. The modes have Bose–Einstein statistics, and the structure is frozen at every temperature. Anharmonicity, the long free paths of sound waves, any electrons' heat and a film's interfaces are left out.", "known_error": "It usually reads low, and it failed its check on films. For about 55 bulk oxide glasses at room temperature, it gave a median 0.8 of the measured value, and 0.65 to 1.1 for eight in ten. About a quarter of those were measured as diffusivities, which we multiplied by our own heat capacities. For 19 oxide and nitride films the median was 0.8 too, but that range was 0.5 to 1.6, and it predicted the changes between one laboratory's films no better than assuming none. In–Zn and In–Ga–Zn oxides read 0.45 to 0.75, and no oxide of Hf or Zr could be checked. Other temperatures are nearly unchecked, and the cold values can be much lower still, as Si₃N₄'s was at 100 K.", "numerical_tests": "In tests on three to fourteen oxide cells each, other k-points, a higher cutoff or HSE06 moved the value at 300 K by under 2%. Twice the atoms moved Al₂O₃'s by 2%, and SiO₂'s by −1 ± 8%. VASP's force constants, with our own sum, agreed within 3% in two cells.", "cautions": ["Some of these results are doubtful; see the notes after them."], "at_300_k_w_per_m_k": 0.645, "its_standard_error_over_the_cells": 0.03, "by_cell_at_300_k_w_per_m_k": {"1": 0.674, "2": 0.7, "3": 0.551, "4": 0.575, "5": 0.738, "6": 0.631}, "thermal_diffusivity_at_300_k_mm2_per_s": 0.286, "by_temperature_w_per_m_k": {"100 K": 0.366, "150 K": 0.478, "200 K": 0.554, "250 K": 0.607, "300 K": 0.645, "400 K": 0.692, "500 K": 0.719, "600 K": 0.736}, "notes_on_the_results": {"cautions": ["In cell 2, some interpolated modes away from Γ are imaginary, and are left out."]}}, "minimum_thermal_conductivity": {"method": "Cahill and Pohl's formula, for comparison, with the speeds of sound from Voigt's averages of VASP's r²SCAN+rVV10 elastic constants. For those a learned potential proposed how the ions follow a strain.", "known_error": "For about 75 oxides and nitrides, the value at 300 K was a median 1.0 times the measured one, and 0.7 to 1.6 for eight in ten. Such cells' Young's moduli average about a fifth under the measured ones, so the speeds are probably a tenth low.", "longitudinal_and_transverse_speeds_km_per_s": [4.78, 2.53], "at_300_k_w_per_m_k": 0.89, "at_high_temperature_w_per_m_k": 0.98}, "thermodynamics": {"method": "Our harmonic sums over the same r²SCAN+rVV10 modes of our DFT code, at constant volume.", "known_error": "They weren't checked against measurements. They leave out anharmonicity, expansion, the glass transition and the configurational entropy.", "heat_capacity_j_per_g_k": {"100 K": 0.169, "150 K": 0.252, "200 K": 0.319, "250 K": 0.371, "300 K": 0.41, "400 K": 0.464, "500 K": 0.496, "600 K": 0.517}, "vibrational_entropy_at_300_k_j_per_k_and_mole_of_atoms": 18.8, "zero_point_energy_mev_per_atom": 76.3}, "vibrations": {"method": "Our sums over the same harmonic r²SCAN+rVV10 modes and Allen–Feldman diffusivities of our DFT code, with the cells pooled. A participation ratio is 1 where all atoms share a mode's energy equally.", "known_error": "They weren't checked against measurements. In four cells of various glasses, VASP's wavenumbers agreed within about 5 cm⁻¹ (root mean square). So small a cell describes the lowest band poorly, and overstates a localised mode's participation ratio.", "columns": ["per cent of the modes", "their mean diffusivity in mm²/s", "per cent of the conductivity at 300 K", "their mean participation ratio at Γ", "per cent of the infrared intensity at Γ, by the Born charges of every cell"], "by_wavenumber_per_cm": {"0 to 100": [8.7, 0.578, 24.2, 0.25, 1.0], "100 to 200": [18.0, 0.385, 32.3, 0.33, 5.4], "200 to 300": [15.7, 0.261, 17.9, 0.37, 9.6], "300 to 400": [11.6, 0.18, 8.1, 0.29, 10.6], "400 to 500": [11.8, 0.179, 7.1, 0.25, 14.5], "500 to 600": [10.8, 0.184, 5.6, 0.22, 15.8], "600 to 700": [8.2, 0.154, 2.9, 0.16, 10.7], "700 to 800": [5.5, 0.098, 1.0, 0.09, 7.8], "800 to 900": [3.3, 0.07, 0.3, 0.06, 7.1], "900 to 1000": [3.5, 0.074, 0.3, 0.07, 9.0], "1000 to 1100": [2.2, 0.091, 0.2, 0.06, 6.6], "1100 to 1200": [0.5, 0.048, 0.0, 0.03, 1.8], "1200 to 1300": [0.1, 0.021, 0.0, 0.02, 0.2]}}, "dielectric_response": {"method": "Perturbation theory in r²SCAN+rVV10 by our DFT code, on a shifted 2×2×2 mesh, with the ions' part from the harmonic modes at Γ. One soft mode can dominate that part in a cell, so these are medians over every cell.", "known_error": "These weren't themselves checked against measurements. In 356 oxide cells both constants were a median 2% above those of a method in VASP, whose static constant erred by about 25% against measured oxides. That one was 1.6 to 1.8 times too high for five of nine films with much La or Zr, and only 0.4 to 0.6 of the four highest measured constants, those of Nb₂O₅, SrTa₂O₆, LaLuO₃ and a bismuth borate.", "electronic_dielectric_constant": 3.7, "static_dielectric_constant": 12.1, "mean_born_charges_e": {"In": 3.31, "O": -1.94, "Si": 3.41, "Sn": 4.01}}, "run_times": ["r²SCAN+rVV10 relaxation, perturbation theory with a field and Allen–Feldman sums in our DFT code, 6 runs (98 to 100 atoms): 446 to 634 s each on 16 vCPUs (AMD EPYC)."]}